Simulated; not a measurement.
{"formula": "K4MnO4", "space_group": "P-1", "property": "orbital make-up of the electronic states", "method": {"name": "r²SCAN+U (U = 1.7 eV on Mn), with Löwdin's projections of the states", "program": "our DFT code", "known_error": "In our tests on eleven compounds of Cr to Ni, VASP's U, which acts on other orbitals than our DFT code's, gave the d states 1 to 9 points more of the valence edge, in one made the lowest empty state another band's, and moved the d states' centre up by up to 0.4 eV and the anion's p down by up to 0.6 in the five where those were compared, while another choice of orbitals often changes a share by 10 to 60% of itself."}, "notes": ["Our DFT code projects the states on free atoms' orbitals, made orthogonal by Löwdin's method, and our own script averages over energy, so counts and shares are approximate.", "A shell's centre is the mean energy of the middle 80% of its filled states, over all its element's atoms, and its marks are the means around their 10% and 90% points. Its count includes its share of the bonds, so a formally empty shell has one too.", "What a shell has below the lowest energy that is counted, as in the 2s bands of N, O and F, is left out, so its count can be short.", "Energies are from the valence-band top, and states are counted down to −12 eV, or −17 for K 3p. A shell may have gaps between its marks, so its centre is a mean and needn't be a level. Weight in a distant band can pull a mark far out, and the centre too.", "The U lowers the filled states of the shell that it acts on and raises the empty ones, so these figures depend on its size.", "The shares of the highest filled and the lowest empty state are means over any states that are degenerate with them. Those within 0.3 eV can differ, since a flatter band nearby can outweigh that state.", "The rest of the states lies in shells that aren't named, such as most elements' outer s, or in no orbital, as between the atoms. Most metals' empty p shells aren't projected on, so their neighbours' counts and shares take in part of that weight.", "The remaining notes are on the crystal's structure and ground state.", "In our tests on oxides, the gap in r²SCAN with a U missed measured ones by 0.5 eV on average, and was about as often too wide as too narrow.", "r²SCAN+U can choose the wrong magnetic order, or give one to a crystal that really has none."], "caution": "The crystal's structure or ground state is in some doubt; see the notes after the results.", "values": {"filled_shells": {"K 3p": {"electrons_per_atom": 5.9, "centre_eV": -14.02, "lower_mark_eV": -14.4, "upper_mark_eV": -13.7}, "Mn 3d": {"electrons_per_atom": 4.9, "centre_eV": -4.08, "lower_mark_eV": -5.5, "upper_mark_eV": -0.7}, "O 2p": {"electrons_per_atom": 5.1, "centre_eV": -2.91, "lower_mark_eV": -4.4, "upper_mark_eV": -1.4}}, "shares_within_0.3_eV_of_the_valence_band_top_percent": {"O 2p": 57, "Mn 3d": 36, "the rest": 6}, "shares_within_0.3_eV_of_the_conduction_band_bottom_percent": {"Mn 3d": 49, "O 2p": 41, "the rest": 11}, "shares_of_the_highest_filled_state_percent": {"O 2p": 60, "Mn 3d": 36, "the rest": 4}, "shares_of_the_lowest_empty_state_percent": {"Mn 3d": 50, "O 2p": 34, "the rest": 17}, "other_spins_edge_below_the_valence_band_top_eV": 1.59, "other_spins_edge_above_the_conduction_band_bottom_eV": 0.96, "top_and_bottom_have_opposite_spins": false}, "structure": {"cell": {"a": 6.235, "b": 6.423, "c": 9.388, "alpha": 78.28, "beta": 71.43, "gamma": 67.14}, "sites": [["K", "2i", 0.0091, 0.2797, 0.4386], ["K", "2i", 0.0839, 0.7552, 0.156], ["K", "2i", 0.2675, 0.2466, 0.0353], ["K", "2i", 0.4666, 0.2204, 0.6241], ["Mn", "2i", 0.3435, 0.7326, 0.7515], ["O", "2i", 0.1755, 0.5432, 0.8069], ["O", "2i", 0.1999, 0.96, 0.6304], ["O", "2i", 0.3282, 0.9029, 0.8883], ["O", "2i", 0.3673, 0.4561, 0.3434]], "relaxed_in": "r²SCAN+U (U = 1.7 eV on Mn)", "starting_structure": "a calculated one from the Materials Project"}, "ground_state": {"method": "r²SCAN+U", "program": "our DFT code", "energy_above_hull_meV_per_atom": 0, "magnetic_order": "ferromagnetic", "kind_of_order_is_decided_in_this_method": false}, "notes_on_the_results": {"notes": ["The highest energy at which K 3p holds most of the states is −13.58 eV, and the next band begins 7.85 eV above that.", "The remaining notes are on the crystal's structure and ground state.", "The magnetic order is undecided, since the lowest states are too close to rank with confidence.", "The gap depends on the order: in r²SCAN+U and on the same k-points, another state, with opposed spins and no net moment, has a gap that is 0.14 eV wider.", "The electrons with a U may settle in several states, and this is the lowest that a search found in this cell."]}, "run_times": {"this_property": ["Our DFT code, r²SCAN+U single point with density of states (18 atoms, 75 k-points, 700-point k-mesh for the density of states, spin-polarised): 5.0 min on 16 vCPUs (Intel Xeon)."]}}